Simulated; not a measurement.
{"formula": "Co2Pt", "space_group": "C2/m", "property": "relaxed structure and formation energy", "method": {"name": "r²SCAN", "program": "dft", "known_error": "On magnetic metals in our tests, it missed measured formation enthalpies by 0.08 eV per atom and volumes by 2% on average. Its competing phases and elements may have used any of our builds. Put on one zero, their energies agreed within 0.13 meV per atom in nine of ten, but about one magnetic run in fifty ended in another state."}, "notes": ["A learned potential took the relaxation's first steps, and DFT finished it. No distortion of lower symmetry was looked for, except any that an order of spins or orbitals brings, so the crystal may be unstable against one.", "The values with spin–orbit coupling rest on a further run, with no atom moved and the spins started along c. All the others leave it out.", "The hull is built from a list of measured and predicted phases of these elements, in the same method. Most of those were relaxed by a learned potential and then loosely by DFT, which in a few left the potential's cell as it was.", "In our tests the cohesive energies of 22 transition metals missed by 0.4 eV per atom on average, and a compound carries its elements' errors in proportion.", "The states at the Fermi level are averaged over about 0.1 eV.", "A label such as Co1 counts that element's sites, in the structure's order.", "The formation energy is relative to ferromagnetic fcc Co (lower in r²SCAN than its usual form) and fcc Pt.", "r²SCAN puts the magnetic metals Cr, Fe and Co too low in energy beside many of their compounds, so one that has been made can seem unstable, most of all where that element is among its competing phases. In our tests, the formation energies of CoSb, Co₂P, Zr₂Co, HfCo₂, FeGe, FeSi and Cr₃Si lay about 0.1 to 0.2 eV per atom above measured ones, but those of Pt's alloys with Cr or Fe (CrPt₃, FePt, FePt₃ and Fe₃Pt) lay about as far below.", "r²SCAN can give a metal moments that are too large, or that the real one lacks, and can choose the wrong order."], "values": {"formation_energy_eV_per_atom": -0.078, "energy_above_hull_meV_per_atom": 47, "cohesive_energy_eV_per_atom": 5.12, "band_gap_eV": 0.0, "states_at_fermi_level_per_eV_per_atom": 0.77, "unenhanced_sommerfeld_coefficient_mJ_per_K2_per_mol_of_atoms": 1.81, "density_g_per_cm3": 13.74, "volume_Å3_per_atom": 12.6, "magnetic_order": "ferromagnetic", "kind_of_order_is_decided_in_this_method": true, "net_moment_μB_per_formula_unit": 4.38, "formation_energy_with_spin_orbit_eV_per_atom": -0.071, "band_gap_with_spin_orbit_eV": 0.0, "states_at_fermi_level_with_spin_orbit_per_eV_per_atom": 0.79, "dimensions_of_bonding": 3, "is_polar": false, "nearest_neighbours_Å": {"Co–Pt": 2.55}, "neighbours": {"Co1": "4 Pt at 2.58 Å and 8 Co (2 at 2.59, 4 at 2.60 and 2 at 2.61 Å) [cuboctahedron]", "Co2": "6 Pt (4 at 2.60 and 2 at 2.66 Å) and 6 Co (2 at 2.61 and 4 at 2.65 Å) [cuboctahedron]", "Co3": "5 Pt at 2.55 to 2.67 Å and 7 Co (3 at 2.59, 2 at 2.60 and 2 at 2.65 Å) [cuboctahedron]", "Pt": "10 Co at 2.55 to 2.67 Å and 2 Pt at 2.72 Å [cuboctahedron]"}, "lowest_mixture_of_other_formulas": [{"formula": "Co3Pt", "space_group": "P6_3/mmc", "share_of_atoms": 0.8, "formation_energy_eV_per_atom": -0.117, "structure_is_from": "the Materials Project"}, {"formula": "CoPt2", "space_group": "I4/mmm", "share_of_atoms": 0.2, "formation_energy_eV_per_atom": -0.152, "structure_is_from": "Alexandria"}], "energy_above_that_mixture_meV_per_atom": 47}, "structure": {"cell": {"a": 8.197, "b": 3.702, "c": 5.22, "beta": 107.31}, "sites": [["Co", "2a", 0, 0, 0], ["Co", "2c", 0, 0, 0.5], ["Co", "4i", 0.3314, 0, 0.1619], ["Pt", "4i", 0.3398, 0, 0.6778]], "relaxed_in": "r²SCAN", "before_relaxation": {"source": "a calculated one from the Alexandria database", "space_group": "C2/m", "cell": {"a": 8.23, "b": 3.723, "c": 5.231, "beta": 107.91}, "sites": [["Co", "2a", 0, 0, 0], ["Co", "2c", 0, 0, 0.5], ["Co", "4i", 0.3303, 0, 0.1608], ["Pt", "4i", 0.3399, 0, 0.678]]}}, "notes_on_the_results": {"notes": ["Another structure of this formula, one from Alexandria in space group Pnma, lies 6 meV per atom below the crystal. That structure has a formation energy of −0.084 eV per atom and 12.5 Å³ per atom, and is listed with 12 atoms in its primitive cell. On its own mesh of k-points, that structure's gap is zero in r²SCAN."]}, "run_times": {"relaxation_and_ground_state": ["The learned potential PET-OMat, first guess at the structure, which DFT may not use (6 atoms): 9 s on 4 vCPUs (AMD EPYC).", "r²SCAN single point, 8 runs (6 atoms): from 11 s (576 k-points, light settings) to 34 s (576 k-points, spin-polarised, light settings) on 4 vCPUs (AMD EPYC), summing to 3.1 min.", "r²SCAN single point, 11 runs (spin-polarised): from 14 s (12 atoms, 288 k-points, light settings) to 40 s (12 atoms, 735 k-points) on 16 vCPUs (AMD EPYC), summing to 4.3 min.", "r²SCAN relaxation, 3 runs (spin-polarised): from 20 s (6 atoms, 480 k-points, 7 steps) to 90 s (12 atoms, 288 k-points, 12 steps) on 16 vCPUs (AMD EPYC), summing to 2.5 min.", "r²SCAN single point with band energies, 2 runs (6 atoms, 1,280 k-points, bands at 427 k-points, spin-polarised): 26 to 32 s each on 16 vCPUs (AMD EPYC).", "r²SCAN single point with density of states (6 atoms, 288 k-points, 2,304-point k-mesh for the density of states, spin-polarised): 15 s on 16 vCPUs (AMD EPYC).", "r²SCAN+SOC single point with density of states (6 atoms, 288 k-points, 2,304-point k-mesh for the density of states): 50 s on 16 vCPUs (AMD EPYC).", "Together these used 2.6 vCPU-hours."]}}